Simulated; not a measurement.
{"formula": "CuGaSe2", "space_group": "I-42d", "property": "the electronic and static permittivities, Born charges and optical vibrations at Γ", "method": {"name": "the dielectric response, starting from the crystal as relaxed in PBE+D3", "program": "our DFT code", "as_run": ["Our DFT code calculated the response to a field and the vibrations at Γ by perturbation theory in PBE+D3, for the relaxed crystal. The k-mesh may be coarse for the vibrations. It wasn't refined further, since a small error in their forces would change the static permittivity by under 4%."], "in_general": "Perturbation theory gives the electronic permittivity and, except in most magnets, the Born charges. Where it can't take the ground state's functional, another stands in. Harmonic vibrations give the ions' part. Against measurements, r²SCAN's electronic permittivity was typically 5% off (HSE06's 2%), at worst 31% high or 66% low, and the top frequency 3%. Across 120 crystals, r²SCAN's static permittivity was typically 4% off below 20, and 21% above. Our DFT code gives the electrons' response and force constants. A repeat uses VASP. Our own scripts take slopes where runs give only forces or Berry phases, impose symmetry and sum rules, find the modes, and apply Gonze and Lee's formulas.", "caveats": ["In our tests r²SCAN's ε∞ was 7% above measurement in GaAs, but 29% in Cu₂O, whose band edge has d states."]}, "caution": "Some of these results are doubtful; see the notes after them.", "values": {"electronic_permittivity": null, "static_permittivity": null, "refractive_index": null, "birefringence": null, "lowest_optical_vibration_at_Γ_in_cm⁻¹": null, "highest_vibration_at_Γ_without_the_longitudinal_shift_in_cm⁻¹": null, "highest_vibration_at_Γ_with_the_longitudinal_shift_in_cm⁻¹": null}, "structure": {"cell": {"a": 5.595, "c": 11.104}, "sites": [["Cu", "4a", 0, 0, 0], ["Ga", "4b", 0, 0, 0.5], ["Se", "8d", 0.2432, 0.25, 0.125]], "relaxed_in": "PBE+D3", "starting_structure": "a measured one from the Crystallography Open Database"}, "notes_on_the_results": {"notes": ["Our DFT code calculated the response to a field and the vibrations at Γ by perturbation theory in PBE+D3, for the relaxed crystal. The k-mesh may be coarse for the vibrations. It wasn't refined further, since a small error in their forces would change the static permittivity by under 4%.", "This tool's values are printed only as calculated, and are too unsure to count as results. In PBE+D3 the least direct gap is only 0.16 eV, which is under the limit that we set for relying on the response to a field. The response to a field didn't converge with the k-points. Our DFT code puts the error of ε∞ at 14.", "Electronic permittivity ε∞, with the ions held: 12.14 in the plane of a and b and 13.84 along c, with a mean of 12.71. Well below the gap and above the vibrations, the mean gives a refractive index of 3.565, and the birefringence is 0.237, with the higher index for a field along c. In PBE+D3, whose gaps are usually too narrow, the least direct gap is only 0.16 eV, so the index and the figures that follow from it may be too large. In our tests r²SCAN's ε∞ was 7% above measurement in GaAs, but 29% in Cu₂O, whose band edge has d states.", "Born charges in e, as means over directions: Cu +0.95, Ga +2.67, Se −1.81 (principal values −2.74, −1.48 and −1.20).", "Static permittivity, with the ions free and the cell held: 14.3 in the plane of a and b and 16.7 along c, with a mean of 15.1. Of the 2.38 that the ions add to the mean, 0.61 comes from the vibration at 236 cm⁻¹ (kinetic energy 54% Se and 46% Ga), 0.49 from that at 240 cm⁻¹ (61% Se and 38% Ga) and 0.48 from that at 241 cm⁻¹ (58% Ga and 41% Se). The lowest vibration that adds 0.1 or more is at 200 cm⁻¹ (53% Se and 40% Cu), and adds 0.43. The polar vibrations' mean frequency, weighted by what each adds and taken over inverse squares, is 225 cm⁻¹. That leaves out those under 200 cm⁻¹, which together add only 0.09.", "Optical vibrations at Γ, without the longitudinal shift, in cm⁻¹: 59* (×2), 78*, 89, 89* (×2), 161* (×2), 180, 182, 183, 198, 200*, 202* (×2), 236* (×2), 240*, 241* (×2), 246. Those marked * are infrared-active. The lowest one's kinetic energy is 50% Cu and 40% Se, and the highest one's 52% Ga and 47% Se. With the field that a long polar wave brings, the highest frequency in any direction is 255 cm⁻¹, and that vibration's kinetic energy is 57% Ga and 42% Se."], "on_the_method": {"caveats": ["This tool's values are printed only as calculated, and are too unsure to count as results.", "In PBE+D3, whose gaps are usually too narrow, the least direct gap is only 0.16 eV, so the index and the figures that follow from it may be too large."]}}, "run_times": {"this_calculation": ["Our DFT code, PBE+D3 DFPT Γ-point phonons, permittivity and Born charges with their ground state (8 atoms, 245 k-points, 672-point k-mesh for the field's response in a reduced basis): 5.7 min on 16 vCPUs (Intel Xeon).", "Our DFT code, PBE+D3 DFPT permittivity and Born charges with their ground state (8 atoms, 864 k-points, 1,728-point k-mesh for the field's response in a reduced basis): 10 min on 16 vCPUs (AMD EPYC).", "Together these used 4.3 vCPU-hours."]}}